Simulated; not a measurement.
{"formula": "MnCrWO6", "space_group": "P-1", "property": "altermagnetism and spin splitting", "method": {"name": "r²SCAN+U (U = 1.7 eV on Mn, 1 eV on Cr and 3 eV on W)", "program": "dft", "known_error": "Its classing of a given order agreed with a second analysis for all 137 antiferromagnets in our tests, so it is as sure as the calculated order and structure."}, "notes": ["These values belong to the calculated collinear order, which may well not be the real one, and another order would have others.", "The values leave out spin–orbit coupling.", "The remaining notes are on the crystal's structure and ground state.", "In our tests on oxides, the gap in r²SCAN with a U missed measured ones by 0.5 eV on average, and was about as often too wide as too narrow.", "r²SCAN+U can choose the wrong magnetic order, or give one to a crystal that really has none.", "With a U, an order of the d orbitals can distort a crystal far more than it really does."], "caution": "The crystal's structure or ground state is in some doubt; see the notes after the results.", "values": {"is_altermagnet": false, "largest_spin_moment_within_a_sphere_μB": 3.5, "best_other_order_less_best_altermagnet_meV_per_magnetic_atom": -73}, "structure": {"cell": {"a": 4.931, "b": 4.933, "c": 8.873, "alpha": 92.01, "beta": 92.41, "gamma": 118.11}, "sites": [["Mn", "1a", 0, 0, 0], ["Mn", "1b", 0, 0, 0.5], ["Cr", "2i", 0.3328, 0.666, 0.2502], ["W", "2i", 0.3358, 0.6631, 0.7497], ["O", "2i", 0.0028, 0.6643, 0.3712], ["O", "2i", 0.015, 0.6781, 0.868], ["O", "2i", 0.321, 0.9863, 0.6311], ["O", "2i", 0.3352, 0.9969, 0.1293], ["O", "2i", 0.3572, 0.3689, 0.8677], ["O", "2i", 0.3689, 0.3552, 0.368]], "relaxed_in": "r²SCAN+U (U = 1.7 eV on Mn, 1 eV on Cr and 3 eV on W)", "starting_structure": "a calculated one from the Alexandria database"}, "ground_state": {"method": "r²SCAN+U", "program": "dft", "energy_above_hull_meV_per_atom": 76, "magnetic_order": "antiferromagnetic"}, "notes_on_the_results": {"notes": ["In the calculated order, spins are parallel out to 3.54 Å, and opposed in all of the Cr–Mn2 pairs at 3.59 Å and in all at 3.76 Å. An element's sites are numbered as they come in the structure. The real crystal's pattern can be another.", "It isn't an altermagnet, since a translation takes one spin's atoms to the other's, which makes the two spins' bands the same at every k-point. Of the orders that were searched, the best altermagnet lies 73 meV per Mn or Cr atom higher. That compares the best order of each sort on the structure and k-points of the search's rougher runs, and so leaves out what each gains by relaxing.", "The remaining notes are on the crystal's structure and ground state.", "The crystal's structure is within 0.1 Å of space group C2/c.", "The crystal's relaxation began in space group P-31c with 18 atoms in the primitive cell, and didn't keep that symmetry.", "Against the structure on which the magnetic orders were first compared, the lowest one's relaxation strains the crystal by up to 4.4% and shifts atoms by up to 0.11 Å."]}}